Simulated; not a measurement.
{"formula": "C11H12ClNO4S", "space_group": "P-1", "property": "refractive index and optical absorption", "method": {"name": "r²SCAN+rVV10 by independent particles, moved to HSE06's gap, without excitons, local fields, phonons or spin–orbit coupling", "program": "dft", "known_error": "In our tests on three crystals of molecules or rare-gas atoms the refractive index was 6 to 9% too high, partly because their relaxed cells are denser than the measured ones."}, "notes": ["Local fields, which are strong in a molecule or a molecular ion, would lower the index most along its bonds, and can halve the birefringence, though they hardly changed a carbonate's.", "The onsets rest on HSE06's gap, which is too narrow in such crystals, and leave out excitons, which lower a real edge and so take back much of that error, or reverse it. In our two tests, that gap lay 0.3 and 0.4 eV above the measured edge of absorption.", "Coordinates of k are in the reciprocal axes of the conventional cell.", "The remaining notes are on the crystal's structure and ground state.", "In a crystal of molecules, the gap in r²SCAN+rVV10 was typically 35 to 45% narrower than by G₀W₀ in our tests."], "structure": {"cell": {"a": 7.563, "b": 7.689, "c": 9.972, "alpha": 88.41, "beta": 85.47, "gamma": 84.14}, "sites": [["C", "2i", 0.0139, 0.2361, 0.487], ["C", "2i", 0.0382, 0.173, 0.3487], ["C", "2i", 0.0834, 0.2833, 0.7125], ["C", "2i", 0.0892, 0.6271, 0.2592], ["C", "2i", 0.1361, 0.2187, 0.5856], ["C", "2i", 0.1416, 0.7862, 0.8563], ["C", "2i", 0.1562, 0.6841, 0.4806], ["C", "2i", 0.1972, 0.1013, 0.296], ["C", "2i", 0.212, 0.6133, 0.3557], ["C", "2i", 0.2971, 0.4886, 0.0967], ["C", "2i", 0.3584, 0.1762, 0.7967], ["H", "2i", 0.0556, 0.6936, 0.9045], ["H", "2i", 0.1115, 0.9137, 0.902], ["H", "2i", 0.2686, 0.1535, 0.5643], ["H", "2i", 0.2798, 0.7386, 0.8708], ["H", "2i", 0.2939, 0.4463, -0.0062], ["H", "2i", 0.3133, 0.0927, 0.3533], ["H", "2i", 0.335, 0.3766, 0.1621], ["H", "2i", 0.3456, 0.5497, 0.3362], ["H", "2i", 0.3521, 0.0431, 0.7633], ["H", "2i", 0.3921, 0.5859, 0.1024], ["H", "2i", 0.4142, 0.1725, 0.8939], ["H", "2i", 0.4404, 0.2454, 0.7223], ["O", "2i", 0.1207, 0.5636, 0.134], ["O", "2i", 0.1845, 0.2663, 0.8179], ["O", "2i", 0.3652, 0.5483, 0.6717], ["O", "2i", 0.4186, 0.8328, 0.5718], ["N", "2i", 0.1227, 0.8003, 0.7117], ["S", "2i", 0.2914, 0.7086, 0.6095], ["Cl", "2i", 0.2399, 0.0151, 0.1374]], "relaxed_in": "r²SCAN+rVV10", "starting_structure": "a measured one from the Crystallography Open Database"}, "values": {"refractive_index_at_long_wavelengths": 1.81, "electronic_permittivity": 3.28, "refractive_index_at_589_nm": 1.88, "refractive_index_at_589_nm_by_polarisation": {"at 24° from b": 1.57, "at 37° from a": 1.91, "at 43° from c": 2.11}, "birefringence_at_long_wavelengths": 0.431, "birefringence_at_589_nm": 0.535, "abbe_number": 15, "onset_of_direct_absorption_at_1_per_μm_eV": 3.78, "onset_above_band_gap_eV": 0.06, "onset_of_direct_absorption_at_10_per_μm_eV": 3.95, "direct_absorption_at_589_nm_per_μm": 0, "efficiency_of_an_ideal_solar_cell_0.5_μm_thick_by_direct_absorption_percent": 0.3}, "ground_state": {"method": "r²SCAN+rVV10", "program": "dft", "energy_above_hull_meV_per_atom": 327, "magnetic_order": "none"}, "notes_on_the_results": {"notes": ["Every transition is moved up by 0.74 eV, which makes the least direct gap 3.75 eV, as in HSE06. The band gap in HSE06 is 3.72 eV, and without phonons nothing is absorbed between the two.", "The transition across r²SCAN+rVV10's least direct gap, at the zone-boundary point k = (0.5, 0, 0.5), is forbidden or nearly so: its Kane energy 2|p|²/m is under 0.01 eV. The first transition at that point whose mean Kane energy is 1 eV or more lies 0.18 eV higher.", "Some polarisation reaches 1 per μm at 3.76 eV, and at 4.08 eV all of them do, a spread of 0.32 eV. The first polarisation lies at 43° from c and the last at 35° from b, 82° apart.", "Up to 11 eV, the mean ε₂, smoothed by 0.1 eV, has 5 peaks, of which the lowest in energy and the most prominent are 7.9 at 4.1 eV, 3.1 at 4.9 eV, 1.4 at 6.8 eV and 1.3 at 7.7 eV."]}, "run_times": {"this_property": ["HSE06 single point with band energies (60 atoms, 18 k-points, bands at 6 k-points): 29 s on 32 vCPUs (Intel Xeon).", "r²SCAN+rVV10 single point with independent-particle optics (60 atoms, 32 k-points, 240 bands, k·p interpolation between the k-points): 35 s on 16 vCPUs (AMD EPYC).", "r²SCAN+rVV10 single point with independent-particle optics (60 atoms, 32 k-points, 1 k-point for the optics, 83 empty bands): 25 s on 16 vCPUs (AMD EPYC).", "Together these used 31 vCPU-minutes."]}}